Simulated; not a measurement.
{"formula": "Au4Sn3Bi", "space_group": "Cmmm", "property": "Mössbauer parameters", "of": {"nucleus": "197Au"}, "method": {"name": "r²SCAN", "program": "dft", "known_error": "Those of linear gold(I) were 11 to 38% too small, and those of square-planar gold(III) up to 1.9 mm/s off, most of all where the measured one is near zero."}, "notes": ["Spin–orbit coupling is left out, which can move the gradients at and beside Au, Sn and Bi. In our tests it moved some heavy elements' by next to nothing, and Bi's in Bi₂Se₃ by over half.", "Where the asymmetry is near 1, the signs and Vzz's axis say little.", "The line was fitted to shifts from −1.47 to +2.45 mm/s, so one outside that range may be further off."], "caution": "Some of these results are doubtful; see the notes after them.", "values": {"sites": {"Au1": {"isomer_shift_mm_per_s": null, "quadrupole_splitting_mm_per_s": -0.27, "Vzz_1e21_V_per_m2": -2.25, "asymmetry": 0.93, "Vzz_axis": "along c"}, "Au2": {"isomer_shift_mm_per_s": null, "quadrupole_splitting_mm_per_s": 0.2, "Vzz_1e21_V_per_m2": 1.74, "asymmetry": 0.8, "Vzz_axis": "along a"}}}, "structure": {"cell": {"a": 8.017, "b": 11.482, "c": 4.109}, "sites": [["Au", "4g", 0.2625, 0, 0], ["Au", "4j", 0, 0.256, 0.5], ["Sn", "2c", 0.5, 0, 0.5], ["Sn", "4e", 0.25, 0.25, 0], ["Bi", "2d", 0, 0, 0.5]], "relaxed_in": "r²SCAN", "starting_structure": "a calculated one from the Alexandria database"}, "ground_state": {"method": "r²SCAN", "program": "dft", "energy_above_hull_meV_per_atom": 44, "magnetic_order": "none"}, "notes_on_the_results": {"notes": ["The parameters are for atoms at rest. Velocities are for the γ ray of 77.3 keV. The splitting has the sign of eQVzz, for the ground level's tabulated quadrupole moment Q of +547 mb (Stone, IAEA, INDC(NDS)-0833, 2021). A site's number counts its element's sites in the structure's order.", "At Au1 the isomer shift comes out as +4.81 mm/s.", "At Au1, a coarser mesh of k-points changes the quadrupole splitting by 0.02 mm/s.", "At Au2 the isomer shift comes out as +4.91 mm/s.", "At Au2, a coarser mesh of k-points changes the quadrupole splitting by 0.03 mm/s.", "By Löwdin's projections in the DFT code, Au1's d orbitals hold 9.63 electrons, and dxy + dx²−y² − (dxz + dyz)/2 − dz² is +0.01, with z along the axis of Vzz; Au2's d orbitals hold 9.63 electrons, and dxy + dx²−y² − (dxz + dyz)/2 − dz² is −0.01, with z along the axis of Vzz. These counts move charge from anions to cations, so they compare only between sites with like neighbours, and to about 0.03 electron. A positive imbalance makes Vzz more positive, but uneven p orbitals, which aren't counted, often outweigh it.", "The isomer shift is against a source in Pt, from the density at the nucleus by a straight line that is fitted to the measured shifts of 12 sites. It misses those by nearly a fifth of their range, so the shift isn't given as a value."]}, "run_times": {"this_property": ["r²SCAN single point with electric field gradients (8 atoms, 2,000 k-points): 2.8 min on 4 vCPUs (Intel Xeon).", "r²SCAN single point with electric field gradients on a coarser k-mesh as a check (8 atoms, 960 k-points): 76 s on 4 vCPUs (Intel Xeon).", "r²SCAN single point (8 atoms, 432 k-points): 35 s on 4 vCPUs (AMD EPYC).", "Together these used 19 vCPU-minutes."]}}